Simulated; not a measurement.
{"formula": "LiBa4Ga5Se12", "space_group": "P-42_1c", "property": "relaxed structure and ground state", "method": {"name": "vdW-DF-cx", "program": "VASP 6.6.1", "in_general": "The crystal is relaxed with density functional theory in VASP, a plane-wave PAW code, using vdW-DF-cx, a nonlocal van der Waals functional, with spin. DFT starts from a learned potential's guess (PET-MAD or PET-OMat) where that lies near the starting structure, and from the starting structure too where the guess goes far. A few collinear magnetic orders are tried wherever a moment survives, and the relaxation keeps the starting symmetry unless such an order lowers it. All this is at 0 K, for perfectly ordered crystals, without zero-point energy, spin–orbit coupling or a Hubbard U. VASP gives the energies, forces and stresses, and our own optimiser moves the atoms and the cell, with the stress corrected for the finite cutoff."}, "structure": {"cell": {"a": 13.591, "c": 6.503}, "sites": [["Li", "2a", 0, 0, 0], ["Ba", "8e", 0.019, 0.3068, 0.0482], ["Ga", "2b", 0, 0, 0.5], ["Ga", "8e", 0.1435, 0.7555, 0.5502], ["Se", "8e", 0.0122, 0.6409, 0.547], ["Se", "8e", 0.0972, 0.9034, 0.7383], ["Se", "8e", 0.195, 0.7962, 0.2033]], "relaxed_in": "vdW-DF-cx", "starting_structure": "a measured one from the Crystallography Open Database", "before_relaxation": {"space_group": "P-42_1c", "cell": {"a": 13.591, "c": 6.515}, "sites": [["Li", "2a", 0, 0, 0], ["Ba", "8e", 0.0224, 0.2997, 0.0478], ["Ga", "2b", 0, 0, 0.5], ["Ga", "8e", 0.1416, 0.7566, 0.553], ["Se", "8e", 0.0123, 0.6405, 0.5455], ["Se", "8e", 0.0896, 0.9, 0.7392], ["Se", "8e", 0.196, 0.7919, 0.2097]]}}, "values": {"volume_Å3_per_atom": 27.3, "density_g_per_cm3": 5.12, "formation_energy_eV_per_atom": -1.238, "band_gap_eV": 1.82, "least_direct_gap_eV": 1.82, "magnetic_order": "none"}, "measured": ["Measured at 93 K: a = 13.591 Å and c = 6.515 Å (Yin et al., Dalton Transactions, 2012; COD 7018053). The relaxed volume is 0.2% smaller. In the measured cell, the relaxed fractional coordinates put every atom within 0.12 Å of its measured place."], "notes_on_the_results": {"notes": ["Relaxed LiBa₄Ga₅Se₁₂: space group P-42_1c, 44 atoms in the primitive cell, 27.30 Å³ per atom, 5.12 g/cm³", "Neighbours: Li has 4 Se at 2.52 Å [LiSe₄ tetrahedron, angles 95 to 117°]. Ba has 9 Se (7 at 3.25 to 3.38 and 2 at 3.84 to 4.21 Å), 3 Ga (1 at 3.79, 1 at 4.01 and 1 at 4.03 Å) and 1 Li at 4.19 Å [1 more Se at 4.84 Å]. Ga1 and Ga2 have 4 Se at 2.37 to 2.44 Å [GaSe₄ tetrahedron, angles 100 to 115°]. Se1 has 1 Ga at 2.37 Å and 4 Ba at 3.25 to 3.36 Å. Se2 has 2 Ga at 2.42 and 2.44 Å, 1 Li at 2.52 Å and 2 Ba at 3.34 and 3.84 Å. Se3 has 2 Ga at 2.43 and 2.44 Å (106° apart) and 3 Ba (1 at 3.36, 1 at 3.38 and 1 at 4.21 Å). The shortest Li–Ga distance is 3.25 Å and Ga–Ga 3.87 Å.", "Formation energy: −1.238 eV per atom, from bcc Li (space group Im-3m), bcc Ba (space group Im-3m), α-Ga (space group Cmce) and trigonal Se (space group P3_121).", "Magnetism: no moments survive from a start with parallel spins.", "Band gap (vdW-DF-cx): 1.82 eV, direct, at Γ."]}, "run_times": {"this_calculation": ["The learned potential PET-MAD, first guess at the structure, which DFT may not use (44 atoms): 14 s on 4 vCPUs (Intel Xeon).", "VASP, vdW-DF-cx single point, 2 runs (44 atoms): 4.1 min (4 k-points, spin-polarised, light settings) and 6.7 min (24 k-points) on 32 vCPUs (AMD EPYC).", "The learned potential PET-OMat, finite-difference Hessian to precondition DFT's relaxation (44 atoms): 16 s on 4 vCPUs (AMD EPYC).", "VASP, vdW-DF-cx relaxation (44 atoms, 4 k-points, 4 steps): 9.2 min on 32 vCPUs (AMD EPYC).", "VASP, vdW-DF-cx single point with band energies (44 atoms, 8 k-points, bands at 51 k-points): 20 min on 32 vCPUs (AMD EPYC).", "Together these used 21 vCPU-hours."]}}